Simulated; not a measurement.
{"formula": "KLiIBr", "space_group": "P3m1", "property": "effective masses", "method": {"name": "r²SCAN+rVV10 without spin–orbit coupling or phonons, as the bare bands' conductivity masses, averaged over each edge's carriers at 300 K", "program": "The DFT code and BoltzTraP2 26.3.1", "known_error": "In our tests against HSE06 with spin–orbit coupling, r²SCAN's mean masses were 8% off for the electrons of 12 semiconductors and 13% off for the holes of nine, which were mostly too light."}, "notes": ["A carrier's mass is the harmonic mean over directions.", "The distance to the next band is the least at one k-point, among the states within 0.1 eV of the edge.", "Spin–orbit coupling on its heavy atoms can change the masses markedly.", "Spin–orbit coupling splits a degenerate valence top, and can make the holes' density-of-states mass lighter.", "The remaining notes are on the crystal's structure and ground state.", "The gap of a halide in r²SCAN+rVV10 is typically 25 to 35% too narrow, by our tests.", "With spin–orbit coupling a gap in r²SCAN+rVV10 is usually too narrow, so it needn't be nearer the real one than the gap without."], "values": {"electron_mass_mₑ": 0.38, "electron_masses_by_direction_mₑ": {"in the ab plane": 0.35, "along c": 0.46}, "electron_density_of_states_mass_mₑ": 0.38, "effective_density_of_conduction_states_at_300_K_per_cm3": 5.8e+18, "conduction_bottom_at": "Γ", "distance_to_the_next_conduction_band_eV": 1.3, "hole_mass_mₑ": 2.9, "hole_masses_by_direction_mₑ": {"in the ab plane": 2.5, "along c": 4.2}, "hole_density_of_states_mass_mₑ": 4.8, "effective_density_of_valence_states_at_300_K_per_cm3": 2.7e+20, "valence_top_at": "Γ", "distance_to_the_next_valence_band_eV": 0.0}, "structure": {"cell": {"a": 4.628, "c": 7.521}, "sites": [["K", "1a", 0, 0, 0], ["Li", "1b", "1/3", "2/3", 0.4662], ["I", "1c", "2/3", "1/3", 0.32], ["Br", "1b", "1/3", "2/3", 0.7846]], "relaxed_in": "r²SCAN+rVV10", "starting_structure": "a calculated one from the Alexandria database"}, "ground_state": {"method": "r²SCAN+rVV10", "program": "dft", "energy_above_hull_meV_per_atom": 77, "magnetic_order": "none"}, "notes_on_the_results": {"notes": ["Two bands meet at the valence top, to within 5 meV."]}, "run_times": {"this_property": ["r²SCAN+rVV10 single point with band energies, 5 runs (4 atoms, 75 k-points): from 7 s (bands at 1 k-point) to 23 s (bands at 162 k-points) on 4 vCPUs (Intel Xeon), summing to 72 s.", "r²SCAN+rVV10 single point with band energies, 2 runs (4 atoms, 75 k-points, bands at 320 k-points): 8 to 9 s each on 16 vCPUs (Intel Xeon).", "BoltzTraP2, band interpolation and Boltzmann transport (4 atoms, 6 bands, 394 irreducible k-points): 20 s on 4 vCPUs (AMD EPYC).", "Together these used 11 vCPU-minutes."]}}